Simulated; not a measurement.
{"formula": "Ni2RuPdAl4", "space_group": "R-3m", "property": "optical response and colour of a metal", "method": {"name": "r²SCAN", "program": "dft", "known_error": "In our tests on 21 metals, its reflectance near 633 nm missed the measured one by 4 percentage points in the median, but by 19 to 28 in copper, TiN and AuAl₂, and in an earlier test by 38 in VN."}, "notes": ["The spectrum is that of independent particles, without local fields or spin–orbit coupling. The free electrons' damping isn't calculated, but taken as 0.1 eV. The transitions between bands are smeared by 0.1 eV, and their lifetimes, which would smooth peaks and dips, are left out.", "A reflectance is a flat surface's at normal incidence, and the colour is that of its mirror reflection in daylight. They and ε are means over polarisations. The film is free-standing and has that mean ε, and the sunlight is AM1.5G. The sphere is far smaller than the wavelength, and a value for a range is a mean over photon energy. The dip is the lowest clear local minimum from 390 to 750 nm, and its place is only rough.", "The lowest plasmon is taken as the first energy at which ε₁ rises through zero with an ε₂ under 2, or under 5 if that zero is sharp. The strongest peak of energy loss can lie far higher. Over 8 eV ε₁ often grazes zero, so the plasmon can be many eV wide, and another zero could have counted. Its energy hasn't been tested against measurement."], "structure": {"cell": {"a": 4.158, "c": 20.536}, "sites": [["Ni", "6c", 0, 0, 0.2523], ["Ru", "3a", 0, 0, 0], ["Pd", "3b", 0, 0, 0.5], ["Al", "6c", 0, 0, 0.1232], ["Al", "6c", 0, 0, 0.3738]], "relaxed_in": "r²SCAN", "starting_structure": "a calculated one from the Alexandria database"}, "values": {"unscreened_plasma_energy_of_free_electrons_eV": 4.65, "least_unscreened_plasma_energy_over_polarisations_eV": 4.22, "polarisation_of_plasmon_and_onset": "across c", "lowest_plasmon_eV": 19.58, "interband_onset_eV": null, "reflectance_percent": {"450 nm": 38, "550 nm": 50, "633 nm": 59, "650 nm": 61}, "permittivity_at_633_nm": {"ε1": -6.7, "ε2": 12}, "dip_in_reflectance": {"wavelength_nm": 400, "reflectance_percent": 34}, "interband_ε2": {"0.5 eV": 41, "0.75 eV": 32, "1 eV": 36, "1.25 eV": 38, "1.5 eV": 22, "2 eV": 11, "3 eV": 7.9, "5 eV": 7.0}, "plasmonic_quality_−ε1/ε2_at_633_nm": 0.57, "colour_CIELAB": {"L*": 76, "a*": 5, "b*": 14, "C*": 14}, "sunlight_absorbed_by_an_opaque_piece_percent": 40, "daylight_through_a_10_nm_film_percent": 40, "width_of_hyperbolic_range_eV": 0.0, "absorption_of_a_small_sphere_in_water_um2_per_um3": {"400 to 700 nm": 24, "700 to 1350 nm": 4.9}, "mean_interband_ε2_from_800_to_2500_nm": 33}, "ground_state": {"method": "r²SCAN", "program": "dft", "energy_above_hull_meV_per_atom": 64, "magnetic_order": "none"}, "notes_on_the_results": {"notes": ["The free electrons' plasma energy is 4.65 eV (4.9 across c and 4.2 along c). The plasmon is given for light polarised across c, where the crystal conducts best. That polarisation's ε₁ first rises through zero at 2.57 eV, but with an ε₂ of 9.0 that is too damped to count as a plasmon. The lowest zero that is sharp, or has little loss, is the plasmon at 19.58 eV.", "Up to 8 eV, the mean ε₂ of the transitions between bands has local peaks of 42 at 0.9 eV, 11 at 3.5 eV and 8.5 at 6.0 eV. For light polarised across c, the ε₂ of the transitions between bands is already over 1 at 0.3 eV, the lowest energy that is looked at, so no onset is given. A clear window, in which it stays under 1 just above the plasmon, is looked for only where the plasmon lies under 5 eV.", "At 633 nm, depending on the polarisation, it reflects 56% across c and 66% along c, a contrast of 9 points by the unrounded values.", "The absorption of a small sphere of it in water has no strong, clear peak between 0.5 and 5 eV. The sphere's plasmon needs ε₁ near −3.5 and a small ε₂.", "From 3.58 eV to 4.26 eV, ε₁ is negative for one polarisation and positive for another, and that is the widest of several such stretches. But to count as hyperbolic it has to be larger in size than ε₂ in both, and no such range is 0.05 eV wide. Within that stretch it comes nearest at 3.76 eV, where ε is 2.2 + 8.7i across c and −2.5 + 11i along c."]}, "run_times": {"this_property": ["r²SCAN single point with independent-particle optics (8 atoms, 784 k-points, 95 bands, k·p interpolation between the k-points): 78 s on 4 vCPUs (AMD EPYC)."]}}